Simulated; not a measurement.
{"formula": "Ca6RuO8", "space_group": "Fm-3m", "property": "refractive index and optical absorption", "method": {"name": "r²SCAN by independent particles, moved to HSE06's gap, without excitons, local fields, phonons or spin–orbit coupling", "program": "dft", "known_error": "We have no test on magnets, and in our tests on 54 other crystals with direct gaps over 1.2 eV, it missed the refractive index measured below the gap by 3% on average."}, "notes": ["The onsets share the error of HSE06's gap. In our one test on a magnet of a 4d or 5d metal HSE06's gap was about 2 eV wider than the measured one, and in 44 magnetic insulators of 3d metals it missed by 0.7 eV on average.", "The remaining notes are on the crystal's structure and ground state.", "r²SCAN can choose the wrong magnetic order, or give one to a crystal that really has none."], "caution": "Some of these results are doubtful; see the notes after them.", "structure": {"cell": {"a": 9.432}, "sites": [["Ca", "24d", 0, 0.25, 0.25], ["Ru", "4a", 0, 0, 0], ["O", "8c", 0.25, 0.25, 0.25], ["O", "24e", 0.2182, 0, 0]], "relaxed_in": "r²SCAN", "starting_structure": "a calculated one, made by putting other elements into a structure from the Materials Project or the Crystallography Open Database and relaxing it with the learned potential PET-OMat"}, "values": {"refractive_index_at_long_wavelengths": 1.9, "electronic_permittivity": 3.61, "refractive_index_at_589_nm": 1.95, "abbe_number": null, "onset_of_direct_absorption_at_1_per_μm_eV": 3.48, "onset_above_band_gap_eV": 1.41, "onset_of_direct_absorption_at_10_per_μm_eV": 3.53, "direct_absorption_at_589_nm_per_μm": 0, "efficiency_of_an_ideal_solar_cell_0.5_μm_thick_by_direct_absorption_percent": 1.3}, "ground_state": {"method": "r²SCAN", "program": "dft", "energy_above_hull_meV_per_atom": 10, "magnetic_order": "antiferromagnetic"}, "notes_on_the_results": {"notes": ["Every transition is moved up by 1.59 eV, which makes the least direct gap 2.15 eV, as in HSE06. The band gap in HSE06 is 2.07 eV, and without phonons nothing is absorbed between the two.", "The transition across r²SCAN's least direct gap is forbidden or nearly so: its Kane energy 2|p|²/m is under 0.01 eV. No transition at that point up to 3.0 eV higher has a mean Kane energy of 1 eV.", "Direct absorption that is under 1 per μm, but can still matter in a thick piece, begins at the least direct gap of 2.15 eV.", "Some polarisation reaches 1 per μm at 2.89 eV, but from 2.94 to 3.47 eV none does, and only at 3.49 eV do they all.", "Up to 9 eV, the mean ε₂, smoothed, has 5 peaks, of which the lowest in energy and the most prominent are 0.90 at 3.6 eV, 2.2 at 5.0 eV, 4.4 at 7.3 eV and 3.5 at 8.4 eV.", "The mean index rises by 0.0389 from 656 to 486 nm, for an Abbe number of 24.4, which doesn't count, since the crystal absorbs at or near those wavelengths.", "Sunlight (AM1.5G) offers 13.1 mA/cm² above the band gap of 2.07 eV, of which a film 500 nm thick on a mirror, with no reflection at its front, absorbs 0.9. With only the radiative loss of a perfect absorber with that gap, a film's efficiency would be 1.3%. That is as uncertain as the absorption near the edge.", "The shift exceeds the gap that it corrects, so the strength of the absorption near the edge is uncertain. Where that absorption is strong, the index is uncertain too, even at long wavelengths. In a magnet one shift for all transitions is crude, and those within an ion's own shell, which colour many such crystals, are missing. Its magnetic order, with its orbitals, has less symmetry than the given structure, and so adds to any difference between polarisations. Domains, or warmth, would average that part out.", "The order of its spins splits polarisations that the given structure makes alike, so the spread of the onsets is unsure, and the birefringence may owe something to that order.", "A weaker band lies below the main absorption, and the onset at 1 per μm may be either's.", "HSE06 can hold up moments and open a false gap in a compound of a 4d or 5d metal that is really a metal, as many ruthenates and molybdates are.", "The remaining notes are on the crystal's structure and ground state.", "In its magnetic order, a distortion strains the crystal by up to 0.5% and shifts atoms by up to 0.05 Å, which is averaged out in the structure that is given.", "Without a U, the gap in r²SCAN of a compound with moments on an open d shell can be several times too narrow.", "The ground state leaves out spin–orbit coupling, which is strong on Ru, and can change or remove the moments, and with them the order and any gap."]}, "run_times": {"this_property": ["HSE06 single point with band energies (30 atoms, 3×3×3 k-mesh, bands at 3 k-points, spin-polarised): 4.7 min on 16 vCPUs (AMD EPYC).", "r²SCAN single point with independent-particle optics, 2 runs (30 atoms, 96 k-points, spin-polarised): 15 s (1 k-point for the optics, 109 empty bands) and 21 min (160 empty bands) on 16 vCPUs (AMD EPYC).", "Together these used 6.9 vCPU-hours."]}}